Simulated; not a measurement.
{"formula": "Rb2CuRhCl6", "space_group": "Fm-3m", "property": "lattice thermal conductivity", "of": {"temperature_K": 600}, "method": {"name": "the phonons' Boltzmann equation with three-phonon, four-phonon and isotope scattering, and wave-like tunnelling between branches, on forces from r²SCAN", "program": "The DFT code, phono3py 4.13 and FourPhonon 1.3, with our own scripts for the force constants", "known_error": "In our tests near 300 K, some in PBEsol, crystals that were too anharmonic for this method or had imaginary modes came out at 0.3 to 4 times the measured value."}, "notes": ["The crystal is taken as perfectly ordered, and any mixing of its elements on one kind of site, as in a solid solution, would usually lower the conductivity, and greatly if their masses differ widely.", "Wavevectors q are in the reciprocal axes of the conventional cell.", "The remaining notes are on the crystal's structure and ground state.", "r²SCAN binds monovalent Cu in halides too weakly against divalent Cu and the metal, by 0.3 to 0.5 eV for each Cu atom in our tests against measurement. So it makes the real CuCl, CuBr and CuI unstable, and halides with less Cu too stable.", "r²SCAN puts Cu's and Ag's filled d levels too high, so such a compound's gap is typically 1 to 2 eV too narrow, and can close."], "caution": "Some of these results are doubtful; see the notes after them.", "structure": {"cell": {"a": 9.756}, "sites": [["Rb", "8c", 0.25, 0.25, 0.25], ["Cu", "4a", 0, 0, 0], ["Rh", "4b", 0.5, 0.5, 0.5], ["Cl", "24e", 0.2544, 0, 0]], "relaxed_in": "r²SCAN", "starting_structure": "a calculated one from the Alexandria database"}, "values": {"conductivity_W_per_m_K": null}, "ground_state": {"method": "r²SCAN", "program": "dft", "energy_above_hull_meV_per_atom": 16, "magnetic_order": "none"}, "notes_on_the_results": {"notes": ["The conductivity isn't settled, since in displacements as large as thermal motion's at 600 K the cubic forces are 38.7% of the harmonic ones, and we trust force constants of the lattice at rest only up to 30%. The fitted force constants give no imaginary phonon.", "Its phonons' widths are on average 30.8% of their frequencies, counting none as over 100%, where we trust this perturbation theory only up to 8%. Without four-phonon scattering, whose calculated rates are unsure once they are so high, the mean width would be 14.2%. The solution itself came to 0.40 W/(m K), as a mean over directions. That and the figures below may be far off, and count as no values. In our tests, crystals that were too anharmonic mostly came out at 0.4 to 0.9 times their measured conductivities, but CuI at 4 times. The force constants were fitted to the forces in 52 randomly displaced supercells, with Born charges found by perturbation theory with r²SCAN.", "The heat capacity is 1.76 MJ/(m³ K). In displacements as large as classical thermal motion's, the cubic forces are 39% of the harmonic ones. The strongest bonds set that figure, which says little of a loosely held atom. Over all the modes, most of which carry little heat, the phonons' widths are on average 30.8% of their frequencies, and would be 14.2% without four-phonon scattering. Four-phonon collisions make 42% of the scattering of those that carry the heat.", "Half of the heat is carried by phonons below 44 cm⁻¹, and nine tenths below 150, in a spectrum that reaches 311 and whose widest gap runs from 176 to 222. Half is carried by free paths of over 1.4 nm, in modes that hold 1.8% of the heat capacity. Half is carried by phonons that are faster than 1.9 km/s, and half by those that live longer than 0.58 ps. These medians follow whichever modes still carry the heat, so more scattering can raise them.", "By frequency, in steps of 50 cm⁻¹ from zero, the shares of the heat are 59, 25, 5, 3, 1 and 5%, with 1% above 300. By branch, counted from the lowest at each wavevector, the first 6 carry 19, 29, 19, 4, 2 and 1%, and the other 24 together 26%.", "These are the 8 modes with the largest shares of the heat on this mesh of 729 wavevectors, each with its number of equivalent wavevectors, its frequency, speed and lifetime, and their joint share: branch 3 at q = (1/9, 1/9, 1/9), ×8, 28 cm⁻¹, 4.1 km/s, 2.6 ps, 8.8%; branch 2 at q = (2/9, 2/9, 0), ×12, 25 cm⁻¹, 2.3 km/s, 3.2 ps, 3.8%; branch 2 at q = (2/9, 0, 0), ×6, 18 cm⁻¹, 2.3 km/s, 5.0 ps, 3.7%; branch 1 at q = (2/9, 0, 0), ×6, 18 cm⁻¹, 2.3 km/s, 5.0 ps, 3.7%; branch 3 at q = (2/9, 2/9, 0), ×12, 43 cm⁻¹, 3.6 km/s, 1.2 ps, 3.7%; branch 2 at q = (1/3, 1/9, 1/9), ×24, 27 cm⁻¹, 2.1 km/s, 1.6 ps, 3.0%; branch 3 at q = (1/3, 1/9, 1/9), ×24, 48 cm⁻¹, 3.5 km/s, 0.47 ps, 2.4%; branch 2 at q = (4/9, 2/9, 0), ×24, 39 cm⁻¹, 2.0 km/s, 1.5 ps, 2.3%. The modes nearest Γ also stand for the longer waves that the mesh misses, so their shares, and those of the lowest frequencies, depend on the mesh. The four-phonon rates are sampled at random, so the lifetime and share of a mode that is scattered mostly that way can be far off.", "It would be 44% higher without four-phonon scattering, the same with one isotope of each element, and the same by relaxation times, which treat every collision as resisting the flow. Tunnelling between modes gives 55% of it, or 0.22 W/(m K), which is left out of the shares of the heat above. Our own correction for the longest sound waves, which phono3py's mesh samples poorly, gives 5% of the conductivity. In grains of 100 nm, whose walls scatter every phonon, it is 0.39 W/(m K), or 98% as much. That includes 0.22 W/(m K) of tunnelling, which was calculated again with the walls' scattering added to the modes' widths. Of the heat in those grains, tunnelling aside, half is carried below 47 cm⁻¹ and nine tenths below 151, and the lowest three branches carry 66%. Tunnelling isn't calculated again for the mean values without four-phonon scattering and with one isotope of each element, but is held at 0.22 W/(m K).", "By the fitted force constants, the lowest optical mode at Γ is 45 cm⁻¹, with 100% of its kinetic energy on Cl; and the lowest mode of the waves that double the cell, at L, is 40 cm⁻¹, moving the atoms mostly across the wavevector, with 51% of its kinetic energy on Cl, 30% on Rb and 19% on Rh. A mode can be low because its atoms are heavy, so these shares needn't show which atom is held most loosely.", "At 600 K its phonons are strongly damped. Heat then also shifts their frequencies, which is left out, and can change the value by a third or more.", "A separate calculation of its harmonic spectrum, by frozen waves, found no imaginary mode at its own wavevectors."]}, "run_times": {"this_property": ["Drawing of randomly displaced supercells: 1 s on 4 vCPUs (Intel Xeon).", "r²SCAN single point, 48 runs: from 7 s (30 atoms, 18 k-points) to 27 s (50 atoms, 9 k-points) on 16 vCPUs, summing to 8.9 min.", "r²SCAN single point, 8 runs (30 atoms): from 12 s (9 k-points) to 18 s (12 k-points) on 4 vCPUs (AMD EPYC), summing to 2.0 min.", "r²SCAN DFPT permittivity and Born charges with their ground state (10 atoms, 6×6×6 k-mesh, further k-points of its own for the field's response): 11 s on 16 vCPUs (AMD EPYC).", "phono3py and FourPhonon, phonon Boltzmann transport with three-phonon scattering and randomly sampled four-phonon processes, after a fit of force constants to given forces (10 atoms, 729 three-phonon q-points): 67 s on 16 vCPUs (AMD EPYC).", "Together these used 2.9 vCPU-hours."]}}